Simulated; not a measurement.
{"formula": "Cs2KCeCl6", "space_group": "Fm-3m", "property": "magnetic ground state among collinear orders", "method": {"name": "r²SCAN+U (U = 1 eV on Ce)", "program": "dft", "known_error": "On oxides and halides of Ce and uranium we have tested it on only two measured magnets, which are too few to give its error."}, "notes": ["The moments are spins alone, and a site's is that within a sphere whose radius is about 0.4 of its atom's shortest bond.", "The electrons with a U may settle in several states, and this is the lowest that a search found in this cell. The moment on Ce is the spin alone, without the orbital moment, which opposes the spin and is usually larger.", "In our tests on UO₂, CeO₂ and CeF₃, the gap in r²SCAN+U was about 1 to 3 eV too narrow (against the measured gaps in Chen and Kaltsoyannis, J. Phys. Chem. C 126, 11426, 2022; Lukens et al., Chemical Science, 2023; and Itoh et al., Journal of Luminescence, 2009)."], "caution": "Some of these results are doubtful; see the notes after them.", "values": {"magnetic_order": "ferromagnetic", "kind_of_order_is_decided_in_this_method": false, "net_moment_μB_per_formula_unit": 1.0, "magnetisation_T": 0.031, "site_moments_μB": {"Ce": 0.99}, "list_of_orders": [{"order": "spins opposed in half of the Ce–Ce pairs at 8.08 Å", "energy_meV_per_magnetic_atom": 0.0}, {"order": "spins opposed in 2/3 of the Ce–Ce pairs at 8.08 Å", "energy_meV_per_magnetic_atom": 0.0}, {"order": "parallel spins", "energy_meV_per_magnetic_atom": 0}, {"order": "no moments", "energy_meV_per_magnetic_atom": 978}]}, "structure": {"cell": {"a": 11.426}, "sites": [["Cs", "8c", 0.25, 0.25, 0.25], ["K", "4a", 0, 0, 0], ["Ce", "4b", 0.5, 0.5, 0.5], ["Cl", "24e", 0.26, 0, 0]], "relaxed_in": "r²SCAN+U (U = 1 eV on Ce)", "starting_structure": "a calculated one from the Materials Project"}, "ground_state": {"method": "r²SCAN+U", "program": "dft", "energy_above_hull_meV_per_atom": 21}, "notes_on_the_results": {"notes": ["By their coarse meshes of k-points, the list's energies can be several meV off.", "The magnetic order is undecided, since the lowest states are too close to rank with confidence. One of them has opposed spins and no net moment, and the values are for another. The spins lie 8.1 Å or more apart and hardly couple, so they would be paramagnetic at all but the lowest temperatures.", "This is the lowest state found from four collinear starts. The list's distances and energies, per Ce, are from rougher runs with fewer k-points, on the structure relaxed from parallel spins. With the full k-points, and relaxed only where that promised a gain, the best other state lies within 0.1 meV per Ce of it. In the list, the state at +978 is a metal."]}}